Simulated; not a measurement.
{"formula": "Eu11Zn6As12", "space_group": "C2/m", "property": "magnetic ordering temperature, exchange couplings and magnons", "method": {"name": "r²SCAN+U (U = 5.4 eV on Eu) linear response, with a classical Monte Carlo", "program": "The DFT code and UppASD 6.0.2"}, "notes": ["These values belong to the calculated collinear order, which may well not be the real one, and another order would have others.", "The spins are turned slightly, with all the electrons free to relax, and the energy is mapped on E = −Σ J e·e over pairs of unit vectors, so a positive J favours parallel spins.", "The model leaves out anisotropy, which can hold a collinear order against a small gain.", "The Curie–Weiss temperature is much rougher than an ordering temperature, and can have the wrong sign where couplings compete.", "A coupling's neighbours are the number of such pairs that an atom of its first site has, on average.", "An element's sites are numbered as they come in the structure.", "The remaining notes are on the crystal's structure and ground state.", "r²SCAN can make the volume of a compound of divalent Eu 5% too small."], "caution": "Some of these results are doubtful; see the notes after them.", "values": {"curie_temperature_K": null, "mean_field_temperature_K": null, "curie_weiss_temperature_K": 25, "model_keeps_the_order": false, "magnon_bandwidth_meV": null, "mean_spins_with_what_they_induce_μB": {"Eu1": 6.99, "Eu2": 7.0, "Eu3": 7.01, "Eu4": 7.0, "Eu5": 7.0, "Eu6": 7.0}, "chief_couplings": [{"pair": "Eu4–Eu5", "distance_Å": 3.64, "neighbours": 1, "J_meV": 3.36}, {"pair": "Eu3–Eu5", "distance_Å": 3.67, "neighbours": 1, "J_meV": 3.62}, {"pair": "Eu1–Eu4", "distance_Å": 3.7, "neighbours": 2, "J_meV": 2.58}, {"pair": "Eu6–Eu6", "distance_Å": 3.74, "neighbours": 2, "J_meV": 3.08}, {"pair": "Eu2–Eu3", "distance_Å": 3.76, "neighbours": 1, "J_meV": 2.62}, {"pair": "Eu2–Eu3", "distance_Å": 3.95, "neighbours": 1, "J_meV": 1.47}, {"pair": "Eu2–Eu2", "distance_Å": 3.83, "neighbours": 1, "J_meV": 1.75}, {"pair": "Eu4–Eu6", "distance_Å": 6.12, "neighbours": 2, "J_meV": -0.88}, {"pair": "Eu1–Eu2", "distance_Å": 3.94, "neighbours": 2, "J_meV": 1.29}]}, "structure": {"cell": {"a": 29.989, "b": 4.27, "c": 11.521, "beta": 110.18}, "sites": [["Eu", "2a", 0, 0, 0], ["Eu", "4i", 0.0171, 0, 0.6761], ["Eu", "4i", 0.1133, 0, 0.5135], ["Eu", "4i", 0.1258, 0, 0.0205], ["Eu", "4i", 0.198, 0, 0.3475], ["Eu", "4i", 0.2814, 0, 0.1374], ["Zn", "4i", 0.2211, 0, 0.6657], ["Zn", "4i", 0.4004, 0, 0.2497], ["Zn", "4i", 0.4524, 0, 0.7575], ["As", "4i", 0.0864, 0, 0.2376], ["As", "4i", 0.1457, 0, 0.7857], ["As", "4i", 0.2938, 0, 0.8561], ["As", "4i", 0.3067, 0, 0.456], ["As", "4i", 0.4547, 0, 0.1203], ["As", "4i", 0.4565, 0, 0.491]], "relaxed_in": "r²SCAN+rVV10", "starting_structure": "a measured one from the Crystallography Open Database"}, "measured": ["The measured magnetic order is antiferromagnetic, with a small net ferromagnetic component, down to 1.8 K, by magnetic susceptibility and heat capacity, on a single crystal (Zhou et al., arXiv:2411.05291, 2024).", "The measured Néel temperature is 22 K, by magnetic susceptibility, on a single crystal (Zhou et al., arXiv:2411.05291, 2024).", "A real order can be non-collinear, or repeat over a longer distance than any of the few arrangements that are calculated."], "ground_state": {"method": "r²SCAN+rVV10", "program": "dft", "energy_above_hull_meV_per_atom": 0, "magnetic_order": "ferromagnetic"}, "notes_on_the_results": {"notes": ["Europium's couplings are weak, so they can be sensitive to the PAW data, to the U, and to the orbitals on which that acts, which here are orthogonalised pseudo-atomic ones.", "In this calculation it is a metal. Its k-mesh is coarser than usual, since the response on the usual one is too large for what a run is given here, so the couplings are less well converged.", "All of one atom's couplings add up to: Eu1 +6.21, Eu2 +6.33, Eu3 +7.87, Eu4 +5.14, Eu5 +6.96, Eu6 +6.18 meV. The model fades them out between 7 and 14 Å, and each sum is of the faded ones, though the chief couplings are given whole.", "Cooled in UppASD, the model ends in a spiral with a period of about 3.3 Å, 1.6 meV per spin below this order. That gain is 32.6% of the cooled state's energy. In that state the Eu5–Eu6 pairs at 5.88 Å that are parallel in this order have a mean cosine of −1.00, and the Eu4–Eu6 pairs at 6.12 Å that are parallel in this order have a mean cosine of −0.71.", "In a classical Monte Carlo (UppASD) the cooled state orders at 22 K, against 39 K in mean field. Since that state isn't the collinear order that was calculated, neither of its temperatures is given as a value. Couplings from small turns may not hold so far from the calculated order, so they suggest only that turning some spins would lower it.", "The response is on a k-mesh of 80 points, with a smearing of 0.1 eV.", "The remaining notes are on the crystal's structure and ground state.", "r²SCAN puts europium's filled 4f states too high, which often closes a gap, and then makes its magnetic order unreliable. In that functional the crystal's electrons nearly fill whole bands, so the real one may well be a semiconductor.", "r²SCAN+rVV10 can choose the wrong magnetic order in a metal."]}, "run_times": {"this_property": ["r²SCAN+U single point (29 atoms, 40 k-points, spin-polarised, light settings): 32 s on 16 vCPUs (Intel Xeon).", "r²SCAN+U single point with exchange couplings (29 atoms, 80 k-points, spin-polarised): 33 min on 60 vCPUs (Intel Xeon).", "UppASD, classical Heisenberg Monte Carlo temperature scan with the model's ground state (11 spins and 979 couplings per cell, supercells of some thousands of spins): 9.4 min on 2 vCPUs (AMD EPYC).", "Together these used 33 vCPU-hours."]}}